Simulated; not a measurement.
{"formula": "Sc4GaBiO", "space_group": "Cmcm", "property": "relaxed structure and formation energy", "method": {"name": "r²SCAN", "program": "our DFT code", "known_error": "On compounds other than oxides and halides in our tests, it missed measured formation enthalpies by 0.06 eV per atom and volumes by 1.6% on average. Its competing phases and elements may have used any of our builds. Put on one zero, their energies agreed within 0.13 meV per atom in nine of ten, but about one magnetic run in fifty ended in another state."}, "notes": ["The values with spin–orbit coupling rest on a further run, with no atom moved and the spins started along c. All the others leave it out. In our tests on six compounds, our DFT code and VASP differed by 0.01 eV per atom on average in the coupling's effect on the formation energy.", "The hull is built from a list of measured and predicted phases of these elements, in the same method. Most of those were relaxed by a learned potential and then loosely by DFT, which in a few left the potential's cell as it was.", "In our tests the cohesive energies of 22 transition metals missed by 0.4 eV per atom on average, and a compound carries its elements' errors in proportion.", "Without spin–orbit coupling, which lowers free atoms of Tl, Pb, Bi and Po, the cohesive energy is too high.", "The states at the Fermi level are averaged over about 0.1 eV.", "A label such as Sc1 counts that element's sites, in the structure's order.", "Our list of phases has no other structure of this formula, so none was compared.", "r²SCAN can give a metal moments that are too large, or that the real one lacks, and can choose the wrong order."], "structure": {"cell": {"a": 5.987, "b": 15.454, "c": 6.001}, "sites": [["Sc", "4c", 0, 0.0679, 0.25], ["Sc", "4c", 0, 0.4108, 0.25], ["Sc", "8d", 0.25, 0.25, 0], ["Ga", "4c", 0, 0.8839, 0.25], ["Bi", "4c", 0, 0.6046, 0.25], ["O", "4c", 0, 0.259, 0.25]], "relaxed_in": "r²SCAN", "before_relaxation": {"source": "a calculated one from the Alexandria database", "space_group": "Cmcm", "cell": {"a": 6.001, "b": 15.664, "c": 6.006}, "sites": [["Sc", "4c", 0, 0.0664, 0.25], ["Sc", "4c", 0, 0.4113, 0.25], ["Sc", "8d", 0.25, 0.25, 0], ["Ga", "4c", 0, 0.8846, 0.25], ["Bi", "4c", 0, 0.6043, 0.25], ["O", "4c", 0, 0.2609, 0.25]]}}, "values": {"formation_energy_eV_per_atom": -1.344, "energy_above_hull_meV_per_atom": 88, "cohesive_energy_eV_per_atom": 4.78, "band_gap_eV": 0.0, "states_at_fermi_level_per_eV_per_atom": 0.57, "unenhanced_sommerfeld_coefficient_mJ_per_K2_per_mol_of_atoms": 1.34, "density_g_per_cm3": 5.68, "volume_Å3_per_atom": 19.83, "magnetic_order": "ferromagnetic", "kind_of_order_is_decided_in_this_method": true, "net_moment_μB_per_formula_unit": 1.49, "formation_energy_with_spin_orbit_eV_per_atom": -1.331, "band_gap_with_spin_orbit_eV": 0.0, "states_at_fermi_level_with_spin_orbit_per_eV_per_atom": 0.56, "dimensions_of_bonding": 3, "is_polar": false, "nearest_neighbours_Å": {"Sc–O": 2.12, "Sc–Ga": 2.84, "Sc–Bi": 2.99}, "neighbours": {"Sc1": "3 Ga (1 at 2.84 and 2 at 3.09 Å), 1 O at 2.95 Å, 2 Bi at 3.05 Å and 6 Sc (4 at 3.52 and 2 at 3.66 Å)", "Sc2": "1 O at 2.35 Å, 3 Bi (1 at 2.99 and 2 at 3.01 Å), 2 Ga at 3.02 Å and 4 Sc at 3.27 Å", "Sc3": "2 O at 2.12 Å (180° apart), 2 Ga at 2.96 Å, 8 Sc at 2.99 to 3.52 Å and 2 Bi at 3.09 Å", "Ga": "9 Sc at 2.84 to 3.09 Å", "Bi": "9 Sc at 2.99 to 3.09 Å", "O": "6 Sc (4 at 2.12, 1 at 2.35 and 1 at 2.95 Å) [OSc₆ octahedron, uneven bonds, angles 86 to 94°]"}, "lowest_mixture_of_other_formulas": [{"formula": "Sc5Ga2Bi2", "space_group": "Cmce", "share_of_atoms": 0.351, "formation_energy_eV_per_atom": -0.771, "structure_is_from": "Alexandria"}, {"formula": "Sc3GaO", "space_group": "Pm-3m", "share_of_atoms": 0.325, "formation_energy_eV_per_atom": -1.639, "structure_is_from": "OQMD"}, {"formula": "Sc2Bi", "space_group": "P4/nmm", "share_of_atoms": 0.195, "formation_energy_eV_per_atom": -0.66, "structure_is_by_analogy": true}, {"formula": "Sc2O3", "space_group": "Ia-3", "share_of_atoms": 0.13, "formation_energy_eV_per_atom": -3.857, "structure_is_from": "the Materials Project"}], "energy_above_that_mixture_meV_per_atom": 88}, "notes_on_the_results": {"notes": ["DFT reaches this structure both by itself and after a learned potential has taken the relaxation's first steps. No distortion of lower symmetry was looked for, except any that an order of spins or orbitals brings, so the crystal may be unstable against one.", "The formation energy is relative to hcp Sc (ferromagnetic in r²SCAN, unlike the real metal; the moments lower that metal by about 40 meV per Sc atom), α-Ga, rhombohedral Bi and O₂ molecules."]}, "run_times": {"relaxation_and_ground_state": ["The learned potential PET-MAD, first guess at the structure, which DFT may not use (14 atoms): 17 s on 4 vCPUs (AMD EPYC).", "Our DFT code, r²SCAN single point, 7 runs (14 atoms): from 18 s (36 k-points, spin-polarised) to 46 s (120 k-points, spin-polarised, light settings) on 4 vCPUs (Intel Xeon), summing to 3.8 min.", "Our DFT code, r²SCAN single point, 15 runs (spin-polarised): from 20 s to 98 s (both of those: 28 atoms, 60 k-points, light settings) on 16 vCPUs, summing to 12 min.", "Our DFT code, r²SCAN relaxation, 4 runs (spin-polarised): from 18 s (14 atoms, 75 k-points, 4 steps) to 96 s (28 atoms, 72 k-points, 6 steps) on 16 vCPUs (Intel Xeon), summing to 4.3 min.", "Our DFT code, r²SCAN single point, 4 runs (14 atoms, 120 k-points, spin-polarised, light settings): 89 s to 3.6 min each on 16 vCPUs (Intel Xeon), summing to 9.5 min.", "Our DFT code, r²SCAN single point with band energies (14 atoms, 320 k-points, bands at 166 k-points, spin-polarised): 97 s on 16 vCPUs (Intel Xeon).", "Our DFT code, r²SCAN single point with density of states (14 atoms, 72 k-points, 576-point k-mesh for the density of states, spin-polarised): 35 s on 16 vCPUs (Intel Xeon).", "Our DFT code, r²SCAN+SOC single point with density of states (14 atoms, 72 k-points, 576-point k-mesh for the density of states): 1.9 min on 16 vCPUs (Intel Xeon).", "Together these used 8.2 vCPU-hours."]}}